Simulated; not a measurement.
{"material": "amorphous SiO₂/largely crystalline HfO₂ with an oxide layer of 50% La and 50% Sm", "family": "dipole layers between amorphous silica and largely crystalline hafnia", "design": {"dopant": "La", "codopant": "Sm", "share": 50}, "added_cations_1e14_per_cm2": {"La": 3.63, "Sm": 3.63}, "method": "Learned potentials made this structure. NEP89 quenched the two films, and PET-MAD relaxed them, and then, with every mass set to 25 u, melted the middle of the stack at 5000 K, held it at 3200 K for 4.5 ps, cooled it to 1400 K in 9 ps and then to 100 K, and relaxed it. r²SCAN in our DFT code at 500 eV (PAW, Γ point, dipole correction) then relaxed it for up to 12 steps, towards 0.12 eV/Å. Atoms tagged 0 stayed where the potentials put them, and those tagged 2 moved as one body. The undoped stacks' and crystalline oxides' values were calculated beforehand in our DFT code, with the same PAW files. A threshold shift is the vacuum step of a blank, which is the same stack with a layer of HfO₂, less this stack's. The learned potential is poor for open 4f shells, so it melted Y in place of Sm, and only the DFT relaxation tells the two apart. There Sm is trivalent, with its 4f electrons held in the core, so their levels are left out of the gap.", "check_against_measurements": {"summary": "This method missed its check against measured shifts twice. At first, against the stack with no layer, only three of La, Al, Y, Mg and Sc had the right sign, where four were asked. The blank was brought in after that, and Ti, Ta, Sr and three lanthanides were tried, the last with Y standing in for them in the melt. Differences between layers were then 0.32 V off (root mean square), where 0.25 was allowed and predicting no change gives 0.44. Against the blank, ten of the 11 shifts were too negative, and two of the three measured as positive weren't reproduced. The most negative shift was about twice the largest reported for it, and for the four new elements with negative measured shifts, differences were no better than predicting none. So the check supports a large change's direction, and not its size. Most measured doses are unknown, and two values are inferred from abstracts. The other elements, and the gap, thickness and energy, are unchecked.", "properties": {"threshold shift": {"bar": "missed, with differences between layers 0.32 V off, where 0.25 was allowed and predicting no change gives 0.44, and two of three measured positive shifts not reproduced", "least_change_taken_as_resolved": "0.75 V"}}}, "limits": "There is no silicon channel, gate metal or fixed charge, and the layer was put at the interface by hand. The potentials have no explicit long-range electrostatics. PET-MAD's energies favour large dipoles more than r²SCAN's do, so it probably exaggerates differences between layers. The slab's free faces can set its gap. The melt's height is fixed by an assumed volume for each oxide, which the added thickness mostly repeats.", "caution": "Some of these results are doubtful; see the notes after them.", "zero_of_the_shifts": "The blank only adds HfO₂ to HfO₂, which should shift nothing, yet its vacuum step lies 0.26 ± 0.05 V from that of the stack with no layer, for an unknown cause. So the zero of these shifts is unsure by about that much, and those from the blank were mostly more negative than the measured ones.", "cells": 128, "threshold_shift_V": {"mean": -0.546, "standard_error": 0.072}, "added_thickness_angstrom": {"mean": 2.866, "standard_error": 0.019}, "slab_gap_r2SCAN_plus_HSE06_opening_eV": {"mean": 4.947, "standard_error": 0.071}, "energy_per_cation_from_crystalline_oxide_eV": {"mean": -0.358, "standard_error": 0.029}, "single_cells_shifts_V": [0.87, -1.35, -1.25, -1.91, -0.19, -0.17, -1.3, -0.62, -0.06, -0.95, -1.65, 0.39, -1.17, -1.93, -0.15, -1.51, -1.52, -0.36, -0.05, 0.44, -0.61, -0.15, -0.67, -1.1, -1.02, 0.27, -1.4, -0.68, -0.28, 0.18, 0.35, -0.8, -0.33, 0.86, 0.34, -0.77, -0.35, 0.81, -1.63, -1.07, -0.0, -1.16, 0.17, -1.99, -1.67, -0.14, -0.1, 0.24, -2.27, -1.22, -0.28, -0.89, -0.37, -0.35, -1.0, 0.83, -1.88, 0.15, -0.52, -0.6, 0.11, -0.13, 0.06, -0.13, -0.23, -0.34, -0.23, -0.28, -1.16, -0.36, -0.02, -0.65, -0.56, 0.54, -0.47, -1.49, -0.49, 0.63, -1.27, -0.98, -1.42, 0.14, -2.21, -1.34, 0.04, -0.83, -0.93, 0.32, -0.01, -0.3, -0.55, -1.05, -0.54, 0.41, -1.67, -0.91, 0.24, -0.14, -1.48, -2.29, -1.25, -2.8, 0.32, -0.22, 0.93, -1.1, 0.01, 0.1, 0.79, -0.63, -0.72, -0.81, -2.24, 0.5, 0.25, -0.26, -0.42, -0.85, -0.1, -2.23, -0.03, 0.07, 1.97, -0.65, -1.33, -0.06, -1.33, -0.3], "report": "Means over 128 cells, each ± its standard error. Of its oxygens, 46% also bind Si and 55% Hf. Its depths have a standard deviation of 2.0 Å.\nSm: effective coordination number 5.4, with Sm–O bonds of 2.33 Å. Of its oxygens, 45% also bind Si and 56% Hf. Its depths have a standard deviation of 2.1 Å.\nAgainst the stack with no layer, Si–O–Si bridges change by −2.6 ± 0.2 a cell, and oxygens on just one Si by +5.3 ± 0.4. Against the blank, whose HfO₂ itself opens about two bridges, they change by −0.6 ± 0.2 and +1.2 ± 0.4.\nThickness added to the stack with no layer: +2.87 ± 0.02 Å. The melt was held 2.93 Å taller, by an assumed 40.4 Å³ for each added cation with its oxygen, so this thickness mostly repeats an input.\nGap of the whole slab: 4.95 ± 0.07 eV, against 5.09 in the blank. It is r²SCAN's mean of 3.94 eV, plus the 1.01 eV that HSE06 adds in 4 of the cells.\nIn r²SCAN the highest filled state lies 94% on O, with 25% in the two unmelted outer layers. In r²SCAN the lowest empty state lies 44% on O, 36% on Hf, 11% on La, 5% on Si, with 52% in the two unmelted outer layers. A state's shares are as our DFT code divides it among the atoms, and another division would give other shares.\nEnergy to take in a cation from La₂O₃ (space group 164, relaxed in r²SCAN in VASP) and Sm₂O₃ (space group 206, relaxed in r²SCAN in VASP): −0.36 ± 0.03 eV. It includes what the fast quench leaves in the glass.\nThe learned potential is poor for open 4f shells, so it melted Y in place of Sm, and only the DFT relaxation tells the two apart. There Sm is trivalent, with its 4f electrons held in the core, so their levels are left out of the gap.\nr²SCAN's root mean square force on the melted atoms was 0.44 eV/Å before it relaxed them. The largest force left in a cell has a median of 0.12 eV/Å, and is at most 2.53.", "notes_on_the_results": {"known_limit": "Where our DFT code holds a lanthanide's 4f shell in the core, it uses pslibrary's PAW files with an added f projector. That projector was set by agreement with VASP, so a repeat in VASP isn't wholly independent. "}, "run_times": ["melt and quench of 2 cells with the learned potential PET-MAD, 64 runs (164 atoms): 2,513 to 6,662 s each on 4 vCPUs (AMD EPYC, Intel Xeon).", "r²SCAN relaxation in our DFT code, 128 runs (164 atoms): 166 to 1,082 s each on 16 vCPUs (AMD EPYC, Intel Xeon).", "HSE06 single point in our DFT code, 4 runs (164 atoms): 564 to 1,004 s each on 16 vCPUs (AMD EPYC, Intel Xeon)."]}